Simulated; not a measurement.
{"formula": "Ag8TiSe6", "space_group": "Pmn2_1", "property": "orbital make-up of the electronic states", "method": {"name": "r²SCAN, with Löwdin's projections of the states", "program": "our DFT code", "known_error": "In our tests on 61 crystals, our DFT code and VASP agreed within 0.05 eV on a centre and 1 point on a share nine times in ten, but another choice of orbitals often changes a share by 10 to 60% of itself, and typically moves a centre by 0.1 eV, or by 0.3 for an early metal's d and 0.7 for a metal's p."}, "notes": ["Our DFT code projects the states on free atoms' orbitals, made orthogonal by Löwdin's method, and our own script averages over energy, so counts and shares are approximate.", "A shell's centre is the mean energy of the middle 80% of its filled states, over all its element's atoms, and its marks are the means around their 10% and 90% points. Its count includes its share of the bonds, so a formally empty shell has one too.", "Energies are from the valence-band top, and states are counted down to −12 eV, or −17 for Ti 3d and Se 4p. A shell may have gaps between its marks, so its centre is a mean and needn't be a level. Weight in a distant band can pull a mark far out, and the centre too.", "The shares of the highest filled and the lowest empty state are means over any states that are degenerate with them. Those within 0.3 eV can differ, since a flatter band nearby can outweigh that state.", "These states are calculated without spin–orbit coupling, which would split Se 4p.", "The remaining notes are on the crystal's structure and ground state.", "r²SCAN puts Cu's and Ag's filled d levels too high, so such a compound's gap is typically 0.6 to 1.1 eV too narrow, and can close."], "caution": "Some of these results are doubtful; see the notes after them.", "structure": {"cell": {"a": 8.031, "b": 7.725, "c": 10.881}, "sites": [["Ag", "2a", 0, 0.1207, 0], ["Ag", "2a", 0, 0.2021, 0.4307], ["Ag", "4b", 0.1885, 0.0306, 0.2286], ["Ag", "4b", 0.2113, 0.6124, 0.8246], ["Ag", "4b", 0.2279, 0.6661, 0.1061], ["Ti", "2a", 0, 0.7651, 0.4751], ["Se", "2a", 0, 0.0019, 0.6182], ["Se", "2a", 0, 0.3181, 0.2033], ["Se", "2a", 0, 0.5223, 0.6143], ["Se", "2a", 0, 0.7835, 0.9649], ["Se", "4b", 0.2486, 0.2535, 0.8569]], "relaxed_in": "r²SCAN", "starting_structure": "a calculated one from the Alexandria database"}, "values": {"filled_shells": {"Ag 4d": {"electrons_per_atom": 9.8, "centre_eV": -3.61, "lower_mark_eV": -4.8, "upper_mark_eV": -2.1}, "Ti 3d": {"electrons_per_atom": 2.7, "centre_eV": -2.09, "lower_mark_eV": -6.1, "upper_mark_eV": -0.6}, "Se 4p": {"electrons_per_atom": 4.8, "centre_eV": -2.66, "lower_mark_eV": -5.0, "upper_mark_eV": -0.5}}, "shares_within_0.3_eV_of_the_valence_band_top_percent": {"Se 4p": 63, "Ag 4d": 27, "Ti 3d": 5, "the rest": 6}, "shares_within_0.3_eV_of_the_conduction_band_bottom_percent": {"Se 4p": 24, "Ag 4d": 11, "Ti 3d": 6, "the rest": 59}, "shares_of_the_highest_filled_state_percent": {"Se 4p": 68, "Ag 4d": 25, "Ti 3d": 2, "the rest": 5}, "shares_of_the_lowest_empty_state_percent": {"Se 4p": 23, "Ag 4d": 13, "the rest": 63}}, "ground_state": {"method": "r²SCAN", "program": "our DFT code", "energy_above_hull_meV_per_atom": 10, "magnetic_order": "none"}, "notes_on_the_results": {"notes": ["The rest of the states lies in shells that aren't named, such as most elements' outer s, or in no orbital, as between the atoms. At the conduction-band bottom it is so large that the named shells are a poor description. Most metals' empty p shells aren't projected on, so their neighbours' counts and shares take in part of that weight."]}, "run_times": {"this_property": ["Our DFT code, r²SCAN single point with density of states (30 atoms, 48 k-points, 245-point k-mesh for the density of states): 2.9 min on 16 vCPUs (AMD EPYC)."]}}